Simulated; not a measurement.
{"formula": "Ga2S3", "space_group": "Cc", "property": "Seebeck coefficient against doping and temperature", "of": {"carriers": "holes"}, "method": {"name": "Boltzmann equation at a constant relaxation time, on HSE06's bands with spin–orbit coupling, as our own script fitted them to its levels and r²SCAN's", "program": "The DFT code and BoltzTraP2 26.3.1", "known_error": "In our only tests with gaps over 1 eV in r²SCAN, on three oxides and TiCoSb, whose gaps reach 2.2 eV, it fell short of all 14 measured coefficients, typically by a third."}, "notes": ["BoltzTraP2 interpolated the bands from 220 k-points that symmetry leaves distinct, and misses further points near the edges by about 1 meV.", "Each mass is that of one parabolic band with as many holes and the same conductivity or Seebeck coefficient.", "The values without an axis are for grains of all orientations side by side. In so low a symmetry the axes are the conductivity's principal ones, which are found anew at each doping and temperature.", "While one sign of carrier conducts, the coefficient depends on how the relaxation time changes with energy, and not on its length. The second set of values has scattering in proportion to the density of states, which in doped crystals missed measurements by more, nearly always falling short, and sometimes had the wrong sign.", "The highest power factor is sought among the dopings of 10¹⁷ to 10²¹ per cm³ that give the coefficient the carriers' own sign, and leave the Fermi level within 0.5 eV of the gap.", "Doping only moves the Fermi level in the static crystal's bands, which is crude at 10²¹ per cm³. Phonon drag and polarons are left out, and whether the crystal can be so doped or so heated isn't calculated.", "The remaining notes are on the crystal's structure and ground state.", "The gap in r²SCAN is typically 20 to 30% too narrow, by our tests."], "structure": {"cell": {"a": 11.254, "b": 6.458, "c": 7.059, "beta": 121.07}, "sites": [["Ga", "4a", 0, 0.0664, 0], ["Ga", "4a", 0.1591, 0.4023, 0.4903], ["S", "4a", 0.0303, 0.4128, 0.1076], ["S", "4a", 0.2021, 0.0893, 0.6343], ["S", "4a", 0.3631, 0.413, 0.117]], "relaxed_in": "r²SCAN", "starting_structure": "a measured one from the Crystallography Open Database"}, "values": {"net_doping_per_cm3": [1e+18, 1e+19, 1e+20, 1e+21], "seebeck_coefficient_microvolt_per_K": {"300 K": [599, 402, 212, 71], "600 K": [692, 493, 298, 122], "900 K": [737, 538, 341, 151]}, "seebeck_coefficient_with_scattering_by_density_of_states_microvolt_per_K": {"300 K": [546, 348, 160, 30], "600 K": [637, 440, 245, 88], "900 K": [697, 499, 303, 130]}, "seebeck_coefficient_by_axis_microvolt_per_K": {"best conducting": {"300 K": [599, 401, 212, 76], "600 K": [696, 498, 302, 128], "900 K": [742, 544, 347, 157]}, "second": {"300 K": [590, 392, 200, 44], "600 K": [666, 467, 271, 84], "900 K": [704, 506, 308, 114]}, "third": {"300 K": [635, 436, 240, 60], "600 K": [692, 494, 295, 96], "900 K": [721, 523, 324, 125]}}, "conductivity_over_relaxation_time_1e18_per_ohm_m_s": {"300 K": [0.021, 0.21, 2.0, 15], "600 K": [0.017, 0.17, 1.6, 14], "900 K": [0.014, 0.14, 1.4, 12]}, "conductivity_over_relaxation_time_by_axis_1e18_per_ohm_m_s": {"best conducting": {"300 K": [0.051, 0.5, 4.8, 37], "600 K": [0.04, 0.4, 4.0, 34], "900 K": [0.035, 0.35, 3.4, 31]}, "second": {"300 K": [0.0096, 0.096, 0.9, 5.5], "600 K": [0.0066, 0.066, 0.63, 4.3], "900 K": [0.0048, 0.048, 0.47, 3.5]}, "third": {"300 K": [0.0036, 0.037, 0.38, 3.5], "600 K": [0.0033, 0.033, 0.33, 2.7], "900 K": [0.0027, 0.027, 0.26, 2.2]}}, "fermi_level_below_the_valence_band_top_eV": {"300 K": [-0.12, -0.06, 0.01, 0.12], "600 K": [-0.3, -0.18, -0.06, 0.1], "900 K": [-0.5, -0.32, -0.14, 0.07]}, "conductivity_mass_in_electron_masses": {"300 K": [1.3, 1.3, 1.4, 1.8], "600 K": [1.7, 1.7, 1.7, 2.1], "900 K": [2.0, 2.0, 2.0, 2.3]}, "seebeck_mass_in_electron_masses": {"300 K": [2.3, 2.3, 2.3, 2.4], "600 K": [2.3, 2.3, 2.3, 2.3], "900 K": [2.2, 2.2, 2.2, 2.1]}, "highest_power_factor_over_relaxation_time_1e10_W_per_m_K2_s": {"300 K": 10, "600 K": 22, "900 K": 29}, "doping_at_that_power_factor_per_cm3": {"300 K": 3e+20, "600 K": 5e+20, "900 K": 7e+20}, "seebeck_coefficient_at_that_power_factor_microvolt_per_K": {"300 K": 145, "600 K": 165, "900 K": 179}, "gap_of_these_bands_eV": 2.95}, "ground_state": {"method": "r²SCAN", "program": "dft", "energy_above_hull_meV_per_atom": 0, "magnetic_order": "none"}, "notes_on_the_results": {"notes": ["The bands are r²SCAN's, corrected by a fit to HSE06's own levels at 55 k-points. Near the edges the fit misses a point that is left out of it by about 3 meV, on average.", "The bands have a gap of 2.95 eV, against a gap of 2.33 eV in r²SCAN with spin–orbit coupling.", "Within 0.3 eV of their top, the valence bands have maxima at Γ (one valley)."]}, "run_times": {"this_property": ["r²SCAN+SOC single point with band energies, 6 runs (10 atoms, 48 k-points): from 11 s (bands at 4 k-points) to 98 s (bands at 142 k-points) on 16 vCPUs, summing to 4.3 min.", "Gaussian-process model of a hybrid's correction to the bands, 3 runs: 1 to 3 s each on 4 vCPUs (AMD EPYC), summing to 6 s.", "HSE06+SOC single point with band energies, 2 runs (10 atoms, 16 k-points, light settings): 9.5 min (bands at 28 k-points) and 9.6 min (bands at 20 k-points) on 16 vCPUs.", "BoltzTraP2, band interpolation and Boltzmann transport (10 atoms, 16 bands, 220 irreducible k-points): 9 s on 4 vCPUs (AMD EPYC).", "BoltzTraP2, band interpolation and search for valleys (10 atoms, 16 bands, 220 irreducible k-points): 4 s on 4 vCPUs (AMD EPYC).", "Together these used 6.3 vCPU-hours."]}}